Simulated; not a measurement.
{"formula": "MnSn2SbTe5", "space_group": "Cmc2_1", "property": "band gap", "method": {"name": "HSE06, without phonons or spin–orbit coupling", "program": "dft", "known_error": "In our tests on 44 magnetic insulators of 3d metals, HSE06 missed the measured gap, mostly an edge of absorption, by 0.7 eV on average, and was usually too wide."}, "notes": ["Whether the gap is direct is judged in the zone of the magnetic cell, which is twice as large as the crystal's primitive cell and folds its bands.", "Spin–orbit coupling, which is left out, may narrow or close this gap.", "In our tests on 257 tellurides, it took 0.2 eV off the gap in the median, and up to 0.6.", "HSE06 can hold up moments and open a false gap in a compound that is really a metal, as many with one d electron or a mixed valence are.", "HSE06 with spin–orbit coupling isn't set up here for magnets.", "The remaining notes are on the crystal's structure and ground state.", "r²SCAN+rVV10 can choose the wrong magnetic order, or give one to a crystal that really has none."], "caution": "The crystal's structure or ground state is in some doubt; see the notes after the results.", "values": {"band_gap_eV": 0.12, "gap_type": "indirect", "least_direct_gap_eV": 0.41, "band_gap_with_spin_orbit_eV": null}, "structure": {"cell": {"a": 4.241, "b": 19.151, "c": 13.777}, "sites": [["Mn", "4a", 0, 0.0342, 0], ["Sn", "4a", 0, 0.3715, 0.0975], ["Sn", "4a", 0, 0.3886, 0.752], ["Sb", "4a", 0, 0.2835, 0.435], ["Te", "4a", 0, 0.0312, 0.6711], ["Te", "4a", 0, 0.0976, 0.424], ["Te", "4a", 0, 0.1569, 0.096], ["Te", "4a", 0, 0.2344, 0.7872], ["Te", "4a", 0, 0.4272, 0.3895]], "relaxed_in": "r²SCAN+rVV10", "starting_structure": "a calculated one from the Alexandria database"}, "ground_state": {"method": "r²SCAN+rVV10", "program": "dft", "energy_above_hull_meV_per_atom": 77, "band_gap_eV": 0.09, "band_gap_with_spin_orbit_eV": 0.0, "magnetic_order": "antiferromagnetic"}, "notes_on_the_results": {"notes": ["The remaining notes are on the crystal's structure and ground state.", "Calculated moments can open a gap as narrow as this crystal's in one that is really a metal, as r²SCAN's do in TaSe₂, though a real gap may also be wider."]}, "run_times": {"this_property": ["HSE06 single point with band energies, 5 runs (36 atoms, 4 k-points, spin-polarised): from 3.5 min (bands at 6 k-points) to 9.4 min (bands at 11 k-points) on 32 vCPUs, summing to 31 min.", "PBEsol+U single point, 2 runs (36 atoms, 4 k-points, spin-polarised): 25 s each on 4 vCPUs (AMD EPYC).", "PBEsol+U search for the lowest filling of the orbitals (36 atoms, 4 k-points, spin-polarised, light settings): 2.5 min on 4 vCPUs (AMD EPYC).", "Together these used 17 vCPU-hours."]}}